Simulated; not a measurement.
{"formula": "Ti5CrIr4", "space_group": "P4/mmm", "property": "relaxed structure and formation energy", "method": {"name": "r²SCAN", "program": "dft", "known_error": "On magnetic metals in our tests, it missed measured formation enthalpies by 0.08 eV per atom and volumes by 2% on average. Its competing phases and elements may have used any of our builds. Put on one zero, their energies agreed within 0.13 meV per atom in nine of ten, but about one magnetic run in fifty ended in another state."}, "notes": ["DFT took every step of the relaxation. No distortion of lower symmetry was looked for, except any that an order of spins or orbitals brings, so the crystal may be unstable against one.", "The values with spin–orbit coupling rest on a further run, with no atom moved and the spins started along c. All the others leave it out.", "The hull is built from a list of measured and predicted phases of these elements, in the same method. Most of those were relaxed by a learned potential and then loosely by DFT, which in a few left the potential's cell as it was.", "In our tests the cohesive energies of 22 transition metals missed by 0.4 eV per atom on average, and a compound carries its elements' errors in proportion.", "The states at the Fermi level are averaged over about 0.1 eV.", "A label such as Ti1 counts that element's sites, in the structure's order.", "The formation energy is relative to ω-Ti (lower in r²SCAN than its usual form), antiferromagnetic bcc Cr and fcc Ir.", "Our list of phases has no other structure of this formula, so none was compared.", "r²SCAN puts the magnetic metals Cr, Fe and Co too low in energy beside many of their compounds, so one that has been made can seem unstable, most of all where that element is among its competing phases. In our tests, the formation energies of CoSb, Co₂P, Zr₂Co, HfCo₂, FeGe, FeSi and Cr₃Si lay about 0.1 to 0.2 eV per atom above measured ones, but those of Pt's alloys with Cr or Fe (CrPt₃, FePt, FePt₃ and Fe₃Pt) lay about as far below.", "r²SCAN can give a metal moments that are too large, or that the real one lacks, and can choose the wrong order."], "caution": "Some of these results are doubtful; see the notes after them.", "structure": {"cell": {"a": 3.117, "c": 15.115}, "sites": [["Ti", "1a", 0, 0, 0], ["Ti", "2g", 0, 0, 0.2011], ["Ti", "2g", 0, 0, 0.4057], ["Cr", "1d", 0.5, 0.5, 0.5], ["Ir", "2h", 0.5, 0.5, 0.0995], ["Ir", "2h", 0.5, 0.5, 0.2986]], "relaxed_in": "r²SCAN", "before_relaxation": {"source": "a calculated one from the Alexandria database", "space_group": "P4/mmm", "cell": {"a": 3.136, "c": 15.121}, "sites": [["Ti", "1a", 0, 0, 0], ["Ti", "2g", 0, 0, 0.2022], ["Ti", "2g", 0, 0, 0.4065], ["Cr", "1d", 0.5, 0.5, 0.5], ["Ir", "2h", 0.5, 0.5, 0.0999], ["Ir", "2h", 0.5, 0.5, 0.2994]]}}, "values": {"formation_energy_eV_per_atom": -0.738, "energy_above_hull_meV_per_atom": 84, "cohesive_energy_eV_per_atom": 6.28, "band_gap_eV": 0.0, "states_at_fermi_level_per_eV_per_atom": 0.87, "unenhanced_sommerfeld_coefficient_mJ_per_K2_per_mol_of_atoms": 2.04, "density_g_per_cm3": 11.99, "volume_Å3_per_atom": 14.69, "magnetic_order": "antiferromagnetic", "kind_of_order_is_decided_in_this_method": false, "net_moment_μB_per_formula_unit": 0.0, "formation_energy_with_spin_orbit_eV_per_atom": -0.733, "band_gap_with_spin_orbit_eV": 0.0, "states_at_fermi_level_with_spin_orbit_per_eV_per_atom": 0.89, "dimensions_of_bonding": 3, "is_polar": false, "nearest_neighbours_Å": {"Ti–Cr": 2.63, "Ti–Ir": 2.65}, "neighbours": {"Ti1": "8 Ir at 2.67 Å and 6 Ti (2 at 3.04 and 4 at 3.12 Å)", "Ti2": "8 Ir (4 at 2.65 and 4 at 2.69 Å) and 6 Ti (1 at 3.04, 1 at 3.09 and 4 at 3.12 Å)", "Ti3": "4 Cr at 2.63 Å, 4 Ir at 2.73 Å and 6 Ti (1 at 2.85, 1 at 3.09 and 4 at 3.12 Å)", "Cr": "8 Ti at 2.63 Å and 2 Ir at 3.04 Å", "Ir1": "8 Ti (4 at 2.67 and 4 at 2.69 Å) and 6 Ir (2 at 3.01 and 4 at 3.12 Å)", "Ir2": "8 Ti (4 at 2.65 and 4 at 2.73 Å), 5 Ir (1 at 3.01 and 4 at 3.12 Å) and 1 Cr at 3.04 Å"}, "shortest_distances_of_other_pairs_Å": {"Cr–Cr": 3.12}, "lowest_mixture_of_other_formulas": [{"formula": "Ti3CrIr2", "space_group": "Cmmm", "share_of_atoms": 0.6, "formation_energy_eV_per_atom": -0.731, "structure_is_by_analogy": true}, {"formula": "TiIr", "space_group": "Cmmm", "share_of_atoms": 0.4, "formation_energy_eV_per_atom": -0.957, "structure_is_from": "OQMD"}], "energy_above_that_mixture_meV_per_atom": 84, "lower_form_from_a_second_start": {"space_group": "P4/mmm", "cell": {"a": 2.987, "c": 16.482}, "sites": [["Ti", "1a", 0, 0, 0], ["Ti", "2g", 0, 0, 0.2077], ["Ti", "2g", 0, 0, 0.4086], ["Cr", "1d", 0.5, 0.5, 0.5], ["Ir", "2h", 0.5, 0.5, 0.1122], ["Ir", "2h", 0.5, 0.5, 0.3079]]}}, "notes_on_the_results": {"notes": ["A second start reached a lower form with another magnetic state, so the kind of order isn't decided.", "In a separate calculation of its elastic constants at 0 K, a strain lowered the structure's energy, so it came out mechanically unstable. These values are for it undistorted.", "Started from a learned potential's guess instead, DFT relaxes the crystal into another form, with space group P4/mmm and 14.70 Å³ per atom, which is 26 meV per atom lower, and which the energy above the hull doesn't count. That form is ferromagnetic, with moments of up to 1.40 μB within atomic spheres.", "Neighbours in that form: Ti1 has 8 Ir at 2.81 Å and 6 Ti (4 at 2.99 and 2 at 3.42 Å). Ti2 has 8 Ir (4 at 2.63 and 4 at 2.68 Å) and 6 Ti (4 at 2.99, 1 at 3.31 and 1 at 3.42 Å). Ti3 has 4 Cr at 2.59 Å, 4 Ir at 2.69 Å and 6 Ti (4 at 2.99, 1 at 3.01 and 1 at 3.31 Å). Cr has 8 Ti at 2.59 Å and 4 Cr at 2.99 Å. Ir1 has 8 Ti (4 at 2.63 and 4 at 2.81 Å) and 4 Ir at 2.99 Å. Ir2 has 8 Ti (4 at 2.68 and 4 at 2.69 Å) and 4 Ir at 2.99 Å. The shortest Cr–Ir distance is 3.17 Å.", "The other values and the later notes are of the crystal, and not of that form.", "The magnetic order is undecided, since the lowest states are too close to rank with confidence."]}, "run_times": {"relaxation_and_ground_state": ["The learned potential PET-OMat, first guess at the structure, which DFT may not use (10 atoms): 9 s on 4 vCPUs (AMD EPYC).", "r²SCAN single point, 14 runs (10 atoms): from 9 s (507 k-points, light settings) to 45 s (576 k-points, spin-polarised) on 4 vCPUs (AMD EPYC), summing to 5.8 min.", "r²SCAN single point, 18 runs (spin-polarised): from 13 s (10 atoms, 648 k-points, light settings) to 2.5 min (40 atoms, 144 k-points) on 16 vCPUs (AMD EPYC), summing to 13 min.", "r²SCAN relaxation, 14 runs: from 9 s (10 atoms, 576 k-points, 5 steps) to 5.3 min (40 atoms, 144 k-points, spin-polarised, 4 steps) on 16 vCPUs (AMD EPYC), summing to 22 min.", "r²SCAN relaxation (10 atoms, 98 k-points, spin-polarised, 4 steps): 22 s on 4 vCPUs (AMD EPYC).", "r²SCAN single point, 5 runs (10 atoms, spin-polarised): from 18 s (64 k-points) to 58 s (288 k-points, light settings) on 4 vCPUs (AMD EPYC), summing to 3.4 min.", "r²SCAN single point, 9 runs (spin-polarised, light settings): from 24 s (20 atoms, 196 k-points) to 4.6 min (40 atoms, 128 k-points) on 16 vCPUs (AMD EPYC), summing to 11 min.", "r²SCAN single point with band energies (20 atoms, 288 k-points, bands at 120 k-points, spin-polarised): 62 s on 16 vCPUs (AMD EPYC).", "r²SCAN single point with density of states (20 atoms, 81 k-points, 648-point k-mesh for the density of states, spin-polarised): 31 s on 16 vCPUs (AMD EPYC).", "r²SCAN+SOC single point with density of states (20 atoms, 81 k-points, 648-point k-mesh for the density of states): 2.3 min on 16 vCPUs (AMD EPYC).", "Together these used 14 vCPU-hours."]}}